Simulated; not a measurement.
{"formula": "Sc2MnFeGe2", "space_group": "Ibam", "property": "magnetic ground state among collinear orders", "method": {"name": "r²SCAN", "program": "dft", "known_error": "On metals of V to Ni other than oxides and halides in our tests, it told rightly whether a magnet has a net moment or is an antiferromagnet in 82 of 96, made strong magnets' net moments 14% too large on average, and gave moments to 13 of 22 that have no magnetic order. Its competing phases and elements may have used any of our builds. Put on one zero, their energies agreed within 0.13 meV per atom in nine of ten, but about one magnetic run in fifty ended in another state."}, "notes": ["The moments are spins alone, and a site's is that within a sphere whose radius is about 0.4 of its atom's shortest bond.", "r²SCAN puts the magnetic metals Cr, Fe and Co too low in energy beside many of their compounds, so one that has been made can seem unstable, most of all where that element is among its competing phases.", "Plain r²SCAN's moments in the antiferromagnetic metals that we tested were about right where the measured ones are large, but 1 to 2 μB too high where those are about 2 μB or less. Plain r²SCAN also gives moments, small or large, to many metals that have no magnetic order."], "caution": "Some of these results are doubtful; see the notes after them.", "structure": {"cell": {"a": 5.42, "b": 13.832, "c": 5.453}, "sites": [["Sc", "8j", 0.2463, 0.3317, 0], ["Mn", "4a", 0, 0, 0.25], ["Fe", "4b", 0.5, 0, 0.25], ["Ge", "8j", 0.2486, 0.6264, 0]], "relaxed_in": "r²SCAN", "starting_structure": "a calculated one from the Alexandria database"}, "values": {"magnetic_order": "antiferromagnetic", "kind_of_order_is_decided_in_this_method": true, "net_moment_μB_per_formula_unit": 0.0, "site_moments_μB": {"Mn": [3.56, -3.56], "Fe": [2.79, -2.79], "Ge": [0.04, -0.04]}, "list_of_orders": [{"order": "the ground state's order (spins opposed in none of the Fe–Mn pairs at 2.72 Å, none of the Mn–Mn pairs at 2.73 Å, none at 5.44 Å and all of the Fe–Mn pairs at 6.92 Å)", "energy_meV_per_magnetic_atom": -16.7}, {"order": "parallel spins", "energy_meV_per_magnetic_atom": 0}, {"order": "spins opposed in half of the Fe–Mn pairs at 2.72 Å, all of the Mn–Mn pairs at 2.73 Å, none at 5.44 Å and half of the Fe–Mn pairs at 6.92 Å", "energy_meV_per_magnetic_atom": 40}, {"order": "spins opposed in all of the Fe–Mn pairs at 2.72 Å, all of the Mn–Mn pairs at 2.73 Å, none at 5.44 Å and none of the Fe–Mn pairs at 6.92 Å", "energy_meV_per_magnetic_atom": 181}, {"order": "Fe opposed to Mn (spins opposed in all of the Fe–Mn pairs at 2.72 Å, none of the Mn–Mn pairs at 2.73 Å, none at 5.44 Å and all of the Fe–Mn pairs at 6.92 Å)", "energy_meV_per_magnetic_atom": 192}]}, "ground_state": {"method": "r²SCAN", "program": "dft", "energy_above_hull_meV_per_atom": 13}, "notes_on_the_results": {"notes": ["By their coarse meshes of k-points, the list's energies can be several meV off.", "Spins are parallel out to 6.09 Å, and opposed in all of the Fe–Mn pairs at 6.92 Å and in all of the Fe–Fe pairs at 7.43 Å. The spins form alternating (010) layers, 6.9 Å apart.", "This is the lowest state found from 18 collinear starts. The list's distances and energies, per Mn or Fe atom, are from rougher runs with fewer k-points, on the structure relaxed from parallel spins. With the two compared states relaxed and with the full k-points, this state lies 17.0 meV per Mn or Fe atom below parallel spins. The list leaves out further states, from +48 up."]}}